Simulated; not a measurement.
{"formula": "ZrV2Ru3", "space_group": "P4/mmm", "property": "Mössbauer parameters", "of": {"nucleus": "99Ru"}, "method": {"name": "r²SCAN", "program": "dft", "known_error": "In our tests its isomer shifts missed 11 measured ones by 0.06 mm/s on average, of a range of 1.9."}, "notes": ["The parameters are for atoms at rest. Velocities are for the γ ray of 89.4 keV. The coupling is eQVzz, for the excited level's tabulated quadrupole moment Q of +231 mb (Stone, IAEA, INDC(NDS)-0833, 2021). A site's number counts its element's sites in the structure's order.", "The isomer shift is against Ru metal, from the density at the nucleus by a straight line that is fitted to the measured shifts of 11 sites. Four of those are complex ions, which we calculated in salts of our own choice. We haven't compared this nucleus's calculated couplings with measured ones."], "structure": {"cell": {"a": 2.979, "c": 9.978}, "sites": [["Zr", "1a", 0, 0, 0], ["V", "2g", 0, 0, 0.3434], ["Ru", "1d", 0.5, 0.5, 0.5], ["Ru", "2h", 0.5, 0.5, 0.2085]], "relaxed_in": "r²SCAN", "starting_structure": "a calculated one from the Alexandria database"}, "values": {"sites": {"Ru1": {"isomer_shift_mm_per_s": 0.08, "quadrupole_coupling_mm_per_s": -0.14, "Vzz_1e21_V_per_m2": -1.84, "asymmetry": 0, "Vzz_axis": "along c (towards a neighbouring Ru)"}, "Ru2": {"isomer_shift_mm_per_s": 0.08, "quadrupole_coupling_mm_per_s": -0.37, "Vzz_1e21_V_per_m2": -4.73, "asymmetry": 0, "Vzz_axis": "along c"}}, "mean_isomer_shift_mm_per_s": 0.08}, "ground_state": {"method": "r²SCAN", "program": "dft", "energy_above_hull_meV_per_atom": 64, "magnetic_order": "none"}, "notes_on_the_results": {"notes": ["By Löwdin's projections, Ru1's d orbitals hold 7.34 electrons, and dxy + dx²−y² − (dxz + dyz)/2 − dz² is 0.00, with z along the axis of Vzz; Ru2's d orbitals hold 7.33 electrons, and dxy + dx²−y² − (dxz + dyz)/2 − dz² is −0.09, with z along the axis of Vzz. These counts move charge from anions to cations, so they compare only between sites with like neighbours, and to about 0.03 electron. A positive imbalance makes Vzz more positive, but uneven p orbitals, which aren't counted, often outweigh it."]}, "run_times": {"this_property": ["r²SCAN single point with electric field gradients (6 atoms, 4,332 k-points): 10 s on 16 vCPUs (AMD EPYC).", "r²SCAN single point with electric field gradients (6 atoms, 2,048 k-points): 19 s on 4 vCPUs (AMD EPYC).", "r²SCAN single point (6 atoms, 972 k-points): 15 s on 4 vCPUs (AMD EPYC).", "Together these used 4.9 vCPU-minutes."]}}